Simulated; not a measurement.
{"formula": "CuAuZn5", "space_group": "Imma", "property": "Mössbauer parameters", "of": {"nucleus": "197Au"}, "method": {"name": "r²SCAN", "program": "dft", "known_error": "Those of linear gold(I) were 11 to 38% too small, and those of square-planar gold(III) up to 1.9 mm/s off, most of all where the measured one is near zero."}, "notes": ["Spin–orbit coupling is left out, which can move the gradients at and beside Au. In our tests it moved some heavy elements' by next to nothing, and Bi's in Bi₂Se₃ by over half.", "The line was fitted to shifts from −1.47 to +2.45 mm/s, so one outside that range may be further off."], "structure": {"cell": {"a": 7.722, "b": 8.094, "c": 6.67}, "sites": [["Cu", "4a", 0, 0, 0], ["Au", "4e", 0, 0.25, 0.3092], ["Zn", "4e", 0, 0.25, 0.6964], ["Zn", "8g", 0.25, 0.005, 0.25], ["Zn", "8i", 0.2054, 0.25, 0.9899]], "relaxed_in": "r²SCAN", "starting_structure": "a calculated one from the Alexandria database"}, "values": {"sites": {"Au": {"isomer_shift_mm_per_s": null, "quadrupole_splitting_mm_per_s": -1.23, "Vzz_1e21_V_per_m2": -11.6, "asymmetry": 0.12, "Vzz_axis": "along c (towards a neighbouring Zn)"}}}, "ground_state": {"method": "r²SCAN", "program": "dft", "energy_above_hull_meV_per_atom": 50, "magnetic_order": "none"}, "notes_on_the_results": {"notes": ["The parameters are for atoms at rest. Velocities are for the γ ray of 77.3 keV. The splitting has the sign of eQVzz, for the ground level's tabulated quadrupole moment Q of +547 mb (Stone, IAEA, INDC(NDS)-0833, 2021).", "At Au the isomer shift comes out as +2.76 mm/s.", "At Au, a coarser mesh of k-points changes the quadrupole splitting by 0.09 mm/s.", "By Löwdin's projections in the DFT code, Au's d orbitals hold 9.78 electrons, and dxy + dx²−y² − (dxz + dyz)/2 − dz² is +0.02, with z along the axis of Vzz. These counts move charge from anions to cations, so they compare only between sites with like neighbours, and to about 0.03 electron. A positive imbalance makes Vzz more positive, but uneven p orbitals, which aren't counted, often outweigh it.", "The isomer shift is against a source in Pt, from the density at the nucleus by a straight line that is fitted to the measured shifts of 12 sites. It misses those by nearly a fifth of their range, so the shift isn't given as a value."]}, "run_times": {"this_property": ["r²SCAN single point with electric field gradients (14 atoms, 10×10×10 k-mesh): 53 s on 4 vCPUs (Intel Xeon).", "r²SCAN single point with electric field gradients on a coarser k-mesh as a check (14 atoms, 500 k-points): 49 s on 4 vCPUs (Intel Xeon).", "r²SCAN single point (14 atoms, 500 k-points): 23 s on 16 vCPUs (Intel Xeon).", "Together these used 13 vCPU-minutes."]}}